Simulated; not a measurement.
{"series": "Ions by the loss of X from NbX3, in the gas", "what_changes": "the ligand X", "about": "These values are gathered from the members' own records, and the series may have further members that aren't given here. A pair of members is compared in the methods that have both. The methods disagree on it if two put it in opposite orders, each by more than any stated margin, and it's otherwise too close to tell if one is within that margin. Signs are counted likewise. A percentage is null where the mean size is within the margin. Agreement between methods doesn't show that they're right.", "quantities": [{"quantity": "the threshold at 0 K of dissociative attachment, with the electron on what is lost, in eV", "methods_and_checks": ["A threshold is the least energy that an electron has to bring for the parts at rest, with no barrier or resonance calculated, and a negative one means that the step gives out energy. Single points in PySCF, in a triple-zeta basis with diffuse functions (quadruple zeta for CCSD(T)), on ωB97X-D3(BJ) structures, with a shared spin–orbit shift and, unless the value is vertical, zero-point energy. A member may never have been made. Each ion has the lowest form that any start reached. Other isomers weren't searched for, and may lie lower. Thresholds of attachment aren't checked against measurements."], "members": [{"member": "e⁻ + NbH3 → NbH2 + H⁻ (X = H)", "note": "NbH3 keeps 1 imaginary mode, of up to 93i cm⁻¹, which pushing the atoms that way didn't remove.", "ωB97M-V": 2.02, "PBE0-D3(BJ)": 2.04, "r²SCAN-D4": 1.99, "B2GP-PLYP-D3(BJ)": 2.16, "CCSD(T)": 2.01}, {"member": "e⁻ + NbMe3 → NbMe2 + CH3⁻ (X = Me)", "ωB97M-V": 2.74, "PBE0-D3(BJ)": 2.79, "r²SCAN-D4": 2.76, "B2GP-PLYP-D3(BJ)": 2.81, "CCSD(T)": 2.75}, {"member": "e⁻ + NbF3 → NbF2 + F⁻ (X = F)", "note": "The singlet of NbF3 lies too close to its triplet to be sure of its spin.", "ωB97M-V": 2.39, "PBE0-D3(BJ)": 2.36, "r²SCAN-D4": 2.46, "B2GP-PLYP-D3(BJ)": 2.32, "CCSD(T)": 2.32}, {"member": "e⁻ + NbCl3 → NbCl2 + Cl⁻ (X = Cl)", "ωB97M-V": 0.73, "PBE0-D3(BJ)": 0.77, "r²SCAN-D4": 0.82, "B2GP-PLYP-D3(BJ)": 0.8, "CCSD(T)": 0.73}, {"member": "e⁻ + NbBr3 → NbBr2 + Br⁻ (X = Br)", "ωB97M-V": 0.36, "PBE0-D3(BJ)": 0.41, "r²SCAN-D4": 0.45, "B2GP-PLYP-D3(BJ)": 0.49, "CCSD(T)": 0.35}, {"member": "e⁻ + NbI3 → NbI2 + I⁻ (X = I)", "ωB97M-V": -0.1, "PBE0-D3(BJ)": 0.0, "r²SCAN-D4": 0.02, "B2GP-PLYP-D3(BJ)": 0.17, "CCSD(T)": -0.05}, {"member": "e⁻ + Nb(NH2)3 → Nb(NH2)2 + NH2⁻ (X = NH2, amido)", "ωB97M-V": 3.24, "PBE0-D3(BJ)": 3.27, "r²SCAN-D4": 3.23, "B2GP-PLYP-D3(BJ)": 3.28, "CCSD(T)": 3.21}, {"member": "e⁻ + Nb(NMe2)3 → Nb(NMe2)2 + NMe2⁻ (X = NMe2, dimethylamido)", "ωB97M-V": 2.91, "PBE0-D3(BJ)": 2.85, "r²SCAN-D4": 2.77, "B2GP-PLYP-D3(BJ)": 3.02}, {"member": "e⁻ + Nb(NEt2)3 → Nb(NEt2)2 + NEt2⁻ (X = NEt2, diethylamido)", "ωB97M-V": 2.64, "PBE0-D3(BJ)": 2.54, "r²SCAN-D4": 2.4, "B2GP-PLYP-D3(BJ)": 2.69}, {"member": "e⁻ + Nb(OH)3 → Nb(OH)2 + OH⁻ (X = OH, hydroxo)", "note": "The methods disagree on the spin of Nb(OH)3: the triplet is lower in PBE0-D3(BJ) and r²SCAN-D4, by up to 0.15 eV. The relaxed Nb(OH)3 is taken as the singlet in every method.", "ωB97M-V": 2.91, "PBE0-D3(BJ)": 2.64, "r²SCAN-D4": 2.61, "B2GP-PLYP-D3(BJ)": 2.8, "CCSD(T)": 2.81}, {"member": "e⁻ + Nb(OMe)3 → Nb(OMe)2 + OCH3⁻ (X = OMe, methoxo)", "ωB97M-V": 2.69, "PBE0-D3(BJ)": 2.39, "r²SCAN-D4": 2.37, "B2GP-PLYP-D3(BJ)": 2.71, "CCSD(T)": 2.74}, {"member": "e⁻ + Nb(OEt)3 → Nb(OEt)2 + OEt⁻ (X = OEt, ethoxo)", "ωB97M-V": 2.65, "PBE0-D3(BJ)": 2.34, "r²SCAN-D4": 2.3, "B2GP-PLYP-D3(BJ)": 2.66}, {"member": "e⁻ + Nb(SH)3 → Nb(SH)2 + SH⁻ (X = SH, sulfanyl)", "ωB97M-V": 1.24, "PBE0-D3(BJ)": 1.35, "r²SCAN-D4": 1.37, "B2GP-PLYP-D3(BJ)": 1.43, "CCSD(T)": 1.3}], "agreement": {"margin": 0.05, "all methods": {"on_each_member's_sign": {"agree": 12, "disagree": 1}, "on_each_pair's_order": {"agree": 68, "disagree": 4, "too_close_to_tell": 6}}, "PBE0-D3(BJ) against ωB97M-V": {"on_each_member's_sign": {"agree": 12, "disagree": 0, "too_close_to_tell": 1}, "on_each_pair's_order": {"agree": 70, "disagree": 1, "too_close_to_tell": 7}, "mean_difference": -0.0515, "mean_absolute_difference_as_percent_of_the_mean_size": 5.5, "mean_absolute_difference_in_changes_between_members_as_percent_of_their_mean_size": 13.7}, "r²SCAN-D4 against ωB97M-V": {"on_each_member's_sign": {"agree": 12, "disagree": 0, "too_close_to_tell": 1}, "on_each_pair's_order": {"agree": 68, "disagree": 4, "too_close_to_tell": 6}, "mean_difference": -0.0669, "mean_absolute_difference_as_percent_of_the_mean_size": 7.2, "mean_absolute_difference_in_changes_between_members_as_percent_of_their_mean_size": 17.0}, "B2GP-PLYP-D3(BJ) against ωB97M-V": {"on_each_member's_sign": {"agree": 12, "disagree": 1}, "on_each_pair's_order": {"agree": 72, "disagree": 0, "too_close_to_tell": 6}, "mean_difference": 0.0708, "mean_absolute_difference_as_percent_of_the_mean_size": 4.8, "mean_absolute_difference_in_changes_between_members_as_percent_of_their_mean_size": 9.6}, "CCSD(T) against ωB97M-V": {"on_each_member's_sign": {"agree": 9, "disagree": 0, "too_close_to_tell": 1}, "on_each_pair's_order": {"agree": 44, "disagree": 0, "too_close_to_tell": 1}, "mean_difference": -0.005, "mean_absolute_difference_as_percent_of_the_mean_size": 2.1, "mean_absolute_difference_in_changes_between_members_as_percent_of_their_mean_size": 4.4}}}, {"quantity": "the threshold at 0 K of dissociative ionisation, in eV", "methods_and_checks": ["A threshold is the least energy that an electron has to bring for the parts at rest, with no barrier or resonance calculated, and a negative one means that the step gives out energy. Single points in PySCF, in a triple-zeta basis with diffuse functions (quadruple zeta for CCSD(T)), on ωB97X-D3(BJ) structures, with a shared spin–orbit shift and, unless the value is vertical, zero-point energy. A member may never have been made. Each ion has the lowest form that any start reached. Other isomers weren't searched for, and may lie lower. The check that follows covers only the members that are marked as within it. On 16 measured thresholds of dissociative ionisation (of halomethanes, three hydrides and three carbonyls), ωB97M-V is off by a mean of 0.25 eV (2.1%), which passes the limit of 3% that was set beforehand, as do its trends."], "members": [{"member": "e⁻ + NbH3 → NbH2⁺ (rearranged) + H + 2 e⁻ (X = H)", "note": "NbH2⁺ has 1 new H–H contact at a bonding distance (0.78 Å). So this value isn't comparable with an intact ion's. NbH3 keeps 1 imaginary mode, of up to 93i cm⁻¹, which pushing the atoms that way didn't remove.", "ωB97M-V": 9.8, "PBE0-D3(BJ)": 9.69, "r²SCAN-D4": 9.85, "B2GP-PLYP-D3(BJ)": 9.69, "CCSD(T)": 9.84}, {"member": "e⁻ + NbMe3 → NbMe2⁺ + CH3 + 2 e⁻ (X = Me)", "ωB97M-V": 9.43, "PBE0-D3(BJ)": 9.38, "r²SCAN-D4": 9.25, "B2GP-PLYP-D3(BJ)": 9.35, "CCSD(T)": 9.5}, {"member": "e⁻ + NbF3 → NbF2⁺ + F + 2 e⁻ (X = F)", "note": "The singlet of NbF3 lies too close to its triplet to be sure of its spin.", "ωB97M-V": 13.65, "PBE0-D3(BJ)": 13.69, "r²SCAN-D4": 14.03, "B2GP-PLYP-D3(BJ)": 13.76, "CCSD(T)": 13.82}, {"member": "e⁻ + NbCl3 → NbCl2⁺ + Cl + 2 e⁻ (X = Cl)", "ωB97M-V": 12.34, "PBE0-D3(BJ)": 12.34, "r²SCAN-D4": 12.39, "B2GP-PLYP-D3(BJ)": 12.34, "CCSD(T)": 12.38}, {"member": "e⁻ + NbBr3 → NbBr2⁺ + Br + 2 e⁻ (X = Br)", "ωB97M-V": 11.51, "PBE0-D3(BJ)": 11.55, "r²SCAN-D4": 11.59, "B2GP-PLYP-D3(BJ)": 11.55, "CCSD(T)": 11.58}, {"member": "e⁻ + NbI3 → NbI2⁺ + I + 2 e⁻ (X = I)", "note": "The spin–orbit shift, which is only rough for a transition metal's ions, is 0.32 eV for this value.", "ωB97M-V": 10.56, "PBE0-D3(BJ)": 10.6, "r²SCAN-D4": 10.57, "B2GP-PLYP-D3(BJ)": 10.58, "CCSD(T)": 10.55}, {"member": "e⁻ + Nb(NH2)3 → Nb(NH2)2⁺ + NH2 + 2 e⁻ (X = NH2, amido)", "ωB97M-V": 10.24, "PBE0-D3(BJ)": 10.13, "r²SCAN-D4": 10.04, "B2GP-PLYP-D3(BJ)": 10.21, "CCSD(T)": 10.3}, {"member": "e⁻ + Nb(NMe2)3 → Nb(NMe2)2⁺ + NMe2 + 2 e⁻ (X = NMe2, dimethylamido)", "ωB97M-V": 9.02, "PBE0-D3(BJ)": 8.86, "r²SCAN-D4": 8.71, "B2GP-PLYP-D3(BJ)": 8.97}, {"member": "e⁻ + Nb(NEt2)3 → Nb(NEt2)2⁺ (rearranged) + NEt2 + 2 e⁻ (X = NEt2, diethylamido)", "note": "Nb(NEt2)2⁺ has 1 new Nb–C contact at a bonding distance (2.66 Å). So this value isn't comparable with an intact ion's.", "ωB97M-V": 8.78, "PBE0-D3(BJ)": 8.58, "r²SCAN-D4": 8.42, "B2GP-PLYP-D3(BJ)": 8.72}, {"member": "e⁻ + Nb(OH)3 → Nb(OH)2⁺ + OH + 2 e⁻ (X = OH, hydroxo)", "note": "The methods disagree on the spin of Nb(OH)3: the triplet is lower in PBE0-D3(BJ) and r²SCAN-D4, by up to 0.15 eV. The relaxed Nb(OH)3 is taken as the singlet in every method.", "ωB97M-V": 11.52, "PBE0-D3(BJ)": 11.31, "r²SCAN-D4": 11.56, "B2GP-PLYP-D3(BJ)": 11.58, "CCSD(T)": 11.75}, {"member": "e⁻ + Nb(OMe)3 → Nb(OMe)2⁺ + OCH3 + 2 e⁻ (X = OMe, methoxo)", "ωB97M-V": 10.74, "PBE0-D3(BJ)": 10.52, "r²SCAN-D4": 10.73, "B2GP-PLYP-D3(BJ)": 10.87, "CCSD(T)": 11.08}, {"member": "e⁻ + Nb(OEt)3 → Nb(OEt)2⁺ + OEt + 2 e⁻ (X = OEt, ethoxo)", "note": "OEt keeps 1 imaginary mode, of up to 64i cm⁻¹, which pushing the atoms that way didn't remove.", "ωB97M-V": 10.65, "PBE0-D3(BJ)": 10.31, "r²SCAN-D4": 10.25, "B2GP-PLYP-D3(BJ)": 10.7}, {"member": "e⁻ + Nb(SH)3 → Nb(SH)2⁺ + SH + 2 e⁻ (X = SH, sulfanyl)", "ωB97M-V": 10.86, "PBE0-D3(BJ)": 10.83, "r²SCAN-D4": 10.8, "B2GP-PLYP-D3(BJ)": 10.8, "CCSD(T)": 10.87}], "agreement": {"margin": 0.05, "all methods": {"on_each_member's_sign": {"agree": 13, "disagree": 0}, "on_each_pair's_order": {"agree": 74, "disagree": 4}}, "PBE0-D3(BJ) against ωB97M-V": {"on_each_member's_sign": {"agree": 13, "disagree": 0}, "on_each_pair's_order": {"agree": 75, "disagree": 2, "too_close_to_tell": 1}, "mean_difference": -0.101, "mean_absolute_difference_as_percent_of_the_mean_size": 1.1, "mean_absolute_difference_in_changes_between_members_as_percent_of_their_mean_size": 9.1}, "r²SCAN-D4 against ωB97M-V": {"on_each_member's_sign": {"agree": 13, "disagree": 0}, "on_each_pair's_order": {"agree": 76, "disagree": 1, "too_close_to_tell": 1}, "mean_difference": -0.07, "mean_absolute_difference_as_percent_of_the_mean_size": 1.5, "mean_absolute_difference_in_changes_between_members_as_percent_of_their_mean_size": 15.8}, "B2GP-PLYP-D3(BJ) against ωB97M-V": {"on_each_member's_sign": {"agree": 13, "disagree": 0}, "on_each_pair's_order": {"agree": 76, "disagree": 1, "too_close_to_tell": 1}, "mean_difference": 0.00154, "mean_absolute_difference_as_percent_of_the_mean_size": 0.6, "mean_absolute_difference_in_changes_between_members_as_percent_of_their_mean_size": 5.6}, "CCSD(T) against ωB97M-V": {"on_each_member's_sign": {"agree": 10, "disagree": 0}, "on_each_pair's_order": {"agree": 43, "disagree": 1, "too_close_to_tell": 1}, "mean_difference": 0.102, "mean_absolute_difference_as_percent_of_the_mean_size": 0.9, "mean_absolute_difference_in_changes_between_members_as_percent_of_their_mean_size": 8.4}}}, {"quantity": "the threshold at 0 K of dissociative attachment, with the electron on what remains, in eV", "methods_and_checks": ["A threshold is the least energy that an electron has to bring for the parts at rest, with no barrier or resonance calculated, and a negative one means that the step gives out energy. Single points in PySCF, in a triple-zeta basis with diffuse functions (quadruple zeta for CCSD(T)), on ωB97X-D3(BJ) structures, with a shared spin–orbit shift and, unless the value is vertical, zero-point energy. A member may never have been made. Each ion has the lowest form that any start reached. Other isomers weren't searched for, and may lie lower. Thresholds of attachment aren't checked against measurements."], "members": [{"member": "e⁻ + NbH3 → NbH2⁻ + H (X = H)", "note": "NbH3 keeps 1 imaginary mode, of up to 93i cm⁻¹, which pushing the atoms that way didn't remove.", "ωB97M-V": 1.84, "PBE0-D3(BJ)": 1.57, "r²SCAN-D4": 1.56, "B2GP-PLYP-D3(BJ)": 1.8, "CCSD(T)": 1.74}, {"member": "e⁻ + NbMe3 → NbMe2⁻ + CH3 (X = Me)", "note": "The triplet of NbMe2⁻ lies too close to its quintet to be sure of its spin.", "ωB97M-V": 2.21, "PBE0-D3(BJ)": 2.06, "r²SCAN-D4": 1.92, "B2GP-PLYP-D3(BJ)": 2.23, "CCSD(T)": 2.15}, {"member": "e⁻ + NbF3 → NbF2⁻ + F (X = F)", "note": "The singlet of NbF3 lies too close to its triplet to be sure of its spin.", "ωB97M-V": 4.61, "PBE0-D3(BJ)": 4.76, "r²SCAN-D4": 5.04, "B2GP-PLYP-D3(BJ)": 4.68, "CCSD(T)": 4.55}, {"member": "e⁻ + NbCl3 → NbCl2⁻ + Cl (X = Cl)", "note": "The methods disagree on the spin of NbCl2⁻: the quintet is lower in PBE0-D3(BJ) and r²SCAN-D4, by up to 0.48 eV. The relaxed NbCl2⁻ is taken as the triplet in every method. The methods disagree on the spin of NbCl2⁻: the singlet is lower in r²SCAN-D4, by up to 0.03 eV. The relaxed NbCl2⁻ is taken as the triplet in every method.", "ωB97M-V": 2.85, "PBE0-D3(BJ)": 3.21, "r²SCAN-D4": 3.46, "B2GP-PLYP-D3(BJ)": 3.0, "CCSD(T)": 2.88}, {"member": "e⁻ + NbBr3 → NbBr2⁻ + Br (X = Br)", "note": "The triplet of NbBr2⁻ lies too close to its quintet to be sure of its spin.", "ωB97M-V": 1.93, "PBE0-D3(BJ)": 1.99, "r²SCAN-D4": 2.12, "B2GP-PLYP-D3(BJ)": 2.16, "CCSD(T)": 2.0}, {"member": "e⁻ + NbI3 → NbI2⁻ + I (X = I)", "note": "The spin–orbit shift, which is only rough for a transition metal's ions, is 0.32 eV for this value.", "ωB97M-V": 0.79, "PBE0-D3(BJ)": 0.95, "r²SCAN-D4": 1.03, "B2GP-PLYP-D3(BJ)": 1.2, "CCSD(T)": 0.96}, {"member": "e⁻ + Nb(NH2)3 → Nb(NH2)2⁻ + NH2 (X = NH2, amido)", "note": "In the reference determinant of CCSD(T), Nb(NH2)2⁻ is a mixture of spins (⟨S²⟩ is 2.28, against 2.00 for a pure triplet), which makes CCSD(T) and B2GP-PLYP-D3(BJ) less sure.", "ωB97M-V": 3.45, "PBE0-D3(BJ)": 3.53, "r²SCAN-D4": 3.53, "B2GP-PLYP-D3(BJ)": 3.59, "CCSD(T)": 3.39}, {"member": "e⁻ + Nb(NMe2)3 → Nb(NMe2)2⁻ + NMe2 (X = NMe2, dimethylamido)", "note": "In the reference determinant of B2GP-PLYP-D3(BJ), Nb(NMe2)2⁻ is a mixture of spins (⟨S²⟩ is 2.59, against 2.00 for a pure triplet), which makes B2GP-PLYP-D3(BJ) less sure.", "ωB97M-V": 3.02, "PBE0-D3(BJ)": 3.1, "r²SCAN-D4": 3.04, "B2GP-PLYP-D3(BJ)": 3.34}, {"member": "e⁻ + Nb(NEt2)3 → Nb(NEt2)2⁻ + NEt2 (X = NEt2, diethylamido)", "note": "In the reference determinant of B2GP-PLYP-D3(BJ), Nb(NEt2)2⁻ is a mixture of spins (⟨S²⟩ is 2.73, against 2.00 for a pure triplet), which makes B2GP-PLYP-D3(BJ) less sure.", "ωB97M-V": 2.99, "PBE0-D3(BJ)": 3.01, "r²SCAN-D4": 2.9, "B2GP-PLYP-D3(BJ)": 3.34}, {"member": "e⁻ + Nb(OH)3 → Nb(OH)2⁻ + OH (X = OH, hydroxo)", "note": "The methods disagree on the spin of Nb(OH)3: the triplet is lower in PBE0-D3(BJ) and r²SCAN-D4, by up to 0.15 eV. The relaxed Nb(OH)3 is taken as the singlet in every method. In the reference determinant of CCSD(T), Nb(OH)2⁻ is a mixture of spins (⟨S²⟩ is 2.23, against 2.00 for a pure triplet), which makes CCSD(T) and B2GP-PLYP-D3(BJ) less sure.", "ωB97M-V": 4.11, "PBE0-D3(BJ)": 3.96, "r²SCAN-D4": 4.02, "B2GP-PLYP-D3(BJ)": 4.19, "CCSD(T)": 4.09}, {"member": "e⁻ + Nb(OMe)3 → Nb(OMe)2⁻ + OCH3 (X = OMe, methoxo)", "note": "In the reference determinant of B2GP-PLYP-D3(BJ), Nb(OMe)2⁻ is a mixture of spins (⟨S²⟩ is 2.31, against 2.00 for a pure triplet), which makes B2GP-PLYP-D3(BJ) less sure.", "ωB97M-V": 3.59, "PBE0-D3(BJ)": 3.45, "r²SCAN-D4": 3.51, "B2GP-PLYP-D3(BJ)": 3.81, "CCSD(T)": 3.74}, {"member": "e⁻ + Nb(OEt)3 → Nb(OEt)2⁻ + OEt (X = OEt, ethoxo)", "note": "In the reference determinant of B2GP-PLYP-D3(BJ), Nb(OEt)2⁻ is a mixture of spins (⟨S²⟩ is 2.29, against 2.00 for a pure triplet), which makes B2GP-PLYP-D3(BJ) less sure. OEt keeps 1 imaginary mode, of up to 64i cm⁻¹, which pushing the atoms that way didn't remove.", "ωB97M-V": 3.61, "PBE0-D3(BJ)": 3.49, "r²SCAN-D4": 3.55, "B2GP-PLYP-D3(BJ)": 3.87}, {"member": "e⁻ + Nb(SH)3 → Nb(SH)2⁻ + SH (X = SH, sulfanyl)", "note": "The triplet of Nb(SH)2⁻ lies too close to its quintet to be sure of its spin.", "ωB97M-V": 2.07, "PBE0-D3(BJ)": 2.05, "r²SCAN-D4": 2.11, "B2GP-PLYP-D3(BJ)": 2.22, "CCSD(T)": 2.1}], "agreement": {"margin": 0.05, "all methods": {"on_each_member's_sign": {"agree": 13, "disagree": 0}, "on_each_pair's_order": {"agree": 68, "disagree": 5, "too_close_to_tell": 5}}, "PBE0-D3(BJ) against ωB97M-V": {"on_each_member's_sign": {"agree": 13, "disagree": 0}, "on_each_pair's_order": {"agree": 71, "disagree": 3, "too_close_to_tell": 4}, "mean_difference": 0.00462, "mean_absolute_difference_as_percent_of_the_mean_size": 4.7, "mean_absolute_difference_in_changes_between_members_as_percent_of_their_mean_size": 15.9}, "r²SCAN-D4 against ωB97M-V": {"on_each_member's_sign": {"agree": 13, "disagree": 0}, "on_each_pair's_order": {"agree": 68, "disagree": 4, "too_close_to_tell": 6}, "mean_difference": 0.0554, "mean_absolute_difference_as_percent_of_the_mean_size": 6.7, "mean_absolute_difference_in_changes_between_members_as_percent_of_their_mean_size": 23.9}, "B2GP-PLYP-D3(BJ) against ωB97M-V": {"on_each_member's_sign": {"agree": 13, "disagree": 0}, "on_each_pair's_order": {"agree": 75, "disagree": 0, "too_close_to_tell": 3}, "mean_difference": 0.182, "mean_absolute_difference_as_percent_of_the_mean_size": 6.6, "mean_absolute_difference_in_changes_between_members_as_percent_of_their_mean_size": 12.7}, "CCSD(T) against ωB97M-V": {"on_each_member's_sign": {"agree": 10, "disagree": 0}, "on_each_pair's_order": {"agree": 44, "disagree": 0, "too_close_to_tell": 1}, "mean_difference": 0.015, "mean_absolute_difference_as_percent_of_the_mean_size": 2.7, "mean_absolute_difference_in_changes_between_members_as_percent_of_their_mean_size": 7.7}}}]}